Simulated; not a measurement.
{"property": "binding of a point defect to a dislocation", "host": "AlN", "host_structure": "wurtzite", "dislocation": "threading screw (c-type) dislocation", "burgers_vector": "[0001], 4.98 Å long", "line": "[0001]", "form": "a bonding from a further search", "defect": "C in place of N", "series": ["Substitutes for N, and its vacancy, at the threading screw (c-type) dislocation in AlN, by defect", "C in place of N at the dislocations of AlN, by dislocation"], "definition": "The defect's energy in the perfect crystal less that at its best place found at the core, each over the same cell without it, so that a positive value means attraction. The defect is defined by the atoms added and removed, and may take any shape. The main value has the Fermi level at the middle of each method's own gap, and on each side the charge that HSE06 makes stable there, among those found. The cores' own bands keep their filling.", "cell": "A periodic cell of 672 atoms, 10.0 Å long along the line, has two straight dislocations of opposite sign. Each lies 19 Å from the nearest other, and the cell was strained to cancel its mean stress, except along the line. One dislocation takes the defect.", "method": "Plane-wave PAW DFT in our DFT code, at 0 K, with no vibrations or spin–orbit coupling. Every run has a cutoff of 330 eV (the middle of its fade, and below the program's default for many elements) and Gaussian smearing of 0.01 eV. r²SCAN relaxed the structures, at its own lattice. The values in HSE06 and a dielectric-dependent r²SCAN hybrid (23.6% exact exchange, which is 1/ε∞ in r²SCAN) are single points on those. Each supercell's energy follows our DFT code's search for lower electronic states, magnetic ones included. The reference is a perfect supercell of 672 atoms with the same length along the line. Forces are under 0.02 eV/Å, at the k-point (¼, ¼, ¼). Charged cells have Kumagai and Oba's correction, with r²SCAN's static permittivity (a mean of 8.2), and the two cells are aligned by the potential at the atoms farthest from the cores. A charge counts only where our own test finds its carriers bound to the defect, and not spread through the cell or along a core. A carrier that only a hybrid's own relaxation would trap is missed.", "search": "At the core the learned potential PET-MAD made 62 relaxations, from unlike sites and from random leaps. At each charge of the main search another learned potential relaxed 42 starts. DFT relaxed 24 structures: the lowest of those and some sites picked for their strain or bonding, and at other charges its own lowest and some with a bond opened. The perfect crystal was searched likewise, with 6 in DFT.", "known_errors": "This kind of calculation missed its small check against measurements. In Si, r²SCAN binds neutral O 44% and neutral B 90% more strongly than measured, and neutral Au 53% more weakly, though measurements average over sites. A weaker check of sites, mostly against images of nitride alloys, passed with 9 of 10: in eight cases in GaN, AlN and diamond (four from one experiment) r²SCAN puts the solute on the observed side of the core, as its size alone would, and in GaN it picks the dislocation that gathers more Al, but not the one that gathers more Mg. Binding energies in other hosts, and the charge levels, are unchecked. In 15 repeats, a cell with 1.8 times the atoms changed r²SCAN's binding by 0.025 eV (3%) on average, and by up to 0.08 eV (20%) for a charged dopant in GaAs. In 5, a longer line changed it by 0.016 eV (1%) on average. In 29 random cases, two searches from different seeds, one twice as wide and neither with exchanges of atoms, gave main values within 0.05 eV in 25. For a vacancy and an interstitial in SiC they differed by 0.6 and 0.7 eV (19 and 66%). In 6 cases the energy at some charge differed by over 0.1 eV, so the other charges and the levels are less sure. On 67 bindings in 14 semiconductors, r²SCAN in VASP differed by 0.024 eV (2%) on average, and at most by 0.18 eV (43%), for Cu in InP. That leaves out five in which VASP ended in another spin state, and those in which it gave no value. In 58 tests of r²SCAN, PBEsol and RPBE on small cells, these settings gave forces within 0.5% of those at 600 eV with the default cores.", "charge": {"at_the_core": -1, "in_the_perfect_crystal": -1}, "binding_energy_eV": {"r²SCAN": 1.54, "HSE06": 1.55, "dielectric-dependent r²SCAN hybrid": 1.54}, "agreement": "All find attraction. They span 0.01 eV, or 1% of their mean size.", "by_charge": {"+3": {"r²SCAN at the core": "1 N at 1.32 Å, 0.0 μB, but not stable while the clean core is neutral, so the core itself may hold these carriers", "r²SCAN in the perfect crystal": "leaves holes in a band"}, "+2": {"r²SCAN at the core": "1 N at 1.43 Å, 1.0 μB", "r²SCAN in the perfect crystal": "not calculated"}, "+1": {"r²SCAN at the core": "1 N at 1.55 Å, 0.0 μB", "r²SCAN in the perfect crystal": "4 Al at 1.97–2.11 Å, 2.0 μB", "binding_eV": {"r²SCAN": 4.42, "HSE06": 4.72}}, "0": {"r²SCAN at the core": "5 Al at 2.10–2.29 Å, 1.0 μB", "r²SCAN in the perfect crystal": "4 Al at 1.93–2.03 Å, 1.0 μB", "binding_eV": {"r²SCAN": 2.14}}, "−1": {"r²SCAN at the core": "5 Al at 2.11–2.29 Å, 0.0 μB", "r²SCAN in the perfect crystal": "4 Al at 1.89–1.91 Å, 0.0 μB", "binding_eV": {"r²SCAN": 1.54, "HSE06": 1.55}}}, "charge_levels": {"about": "Transitions between the charges that count, in eV above the perfect crystal's valence edge, so with no shallow, hydrogen-like ones. HSE06 has only the charges that r²SCAN makes stable in or near its gap, at the core or in the crystal. The core's are given only within the window in which the clean core stays neutral, as judged by the clean array's bands and by opening or forming a bond to trap two carriers, with like trials of one. Here it's narrowed by a deeper trap, which separate runs found by relaxing a guest's charged form without the guest.", "r²SCAN": {"crystal's_gap": 4.91, "in_the_perfect_crystal": {"+1/0": 0.23, "0/−1": 1.21}, "window": [1.14, 3.24], "at_the_core": {"+2/+1": 1.65, "+1/−1": 2.16}, "binding_eV_with_the_Fermi_level_at_the_window's_ends": [4.02, 1.54]}, "HSE06": {"crystal's_gap": 5.59, "in_the_perfect_crystal": {"+1/0": 0.68, "0/−1": 1.67}, "window": [1.78, 3.77], "at_the_core": {"+2/+1": 2.16, "+1/−1": 2.76}, "binding_eV_with_the_Fermi_level_at_the_window's_ends": [3.9, 1.55]}}, "by_place": {"about": "r²SCAN's binding at each unlike place that it relaxed, with the charge −1 there and in the perfect crystal.", "columns": ["x from the core's middle (Å)", "y", "the clean site's volume (% over the crystal's)", "nearest atoms", "binding (eV)"], "rows": [[-0.9, -1.6, 24.5, "5 Al at 2.11–2.29 Å", 1.54], [0.5, -1.1, 4.0, "1 N + 1 Al at 1.64–2.04 Å", 0.35], [0.0, -0.5, 2.0, "1 N at 1.56 Å", 0.26], [0.1, -0.4, 4.0, "1 N at 1.57 Å", 0.2], [9.3, 9.9, 0.2, "4 Al at 1.89–1.91 Å", -0.01, "between the dislocations"], [-0.9, -1.6, 24.5, "5 Al at 2.09–2.31 Å", -0.23], [-2.0, -1.8, -9.0, "1 N + 3 Al at 1.64–2.02 Å", -1.79]]}, "structures_in_r²SCAN": {"about": "Of the main states. Atoms are given in Å from the guest, with z along the line, and at the core y normal to {1-100}. The crystal's nearest neighbours are 1.89 Å apart. A Löwdin charge depends on its basis, and suits only a comparison of the two places.", "clean_core": {"period_ang": 9.96, "in_9.96_ang_of_line": {"rings_of_3_4_5_or_7_atoms": {"4": 4}, "atoms_without_their_four_usual_neighbours": {"Al bonded to 3 N": 4, "N bonded to 3 Al": 4}}, "shortest_and_longest_bonds_ang": {"Al–N": [1.75, 2.12]}, "least_and_greatest_bond_angle_deg": [82, 162]}, "at_the_core": {"ang_from_the_core's_middle": 1.9, "clean_site's_Voronoi_volume_percent_over_the_crystal's": 24.5, "clean_site's_neighbours": {"Al": 3}, "electron's_potential_energy_at_the_clean_site_over_the_far_atoms'_eV": 0.49, "nearest_atoms": "5 Al at 2.11–2.29 Å", "ang_off_its_site": 0.57, "host_atoms_that_moved_over_0.3_bonds": 0, "Lowdin_charge_e": -0.97, "moment_added_to_the_cell_muB": 0.0, "charge_correction_eV": 0.06, "atoms": ["C 0.00 0.00 0.00", "Al -0.51 -1.89 0.79", "Al -1.97 0.77 0.06", "Al -0.58 -0.05 -2.05", "Al 1.15 0.75 1.79", "Al 2.20 -0.18 -0.60", "N -2.06 0.65 1.98", "N 2.65 -0.19 1.27", "N -0.63 -1.93 -2.28", "N 1.04 -2.90 0.55", "N 0.65 0.88 -2.94", "Al 0.99 3.05 0.47", "Al 0.89 -2.82 -1.35", "Al -0.72 -0.35 3.17"]}, "in_the_perfect_crystal": {"nearest_atoms": "4 Al at 1.89–1.91 Å", "ang_off_its_site": 0.01, "host_atoms_that_moved_over_0.3_bonds": 0, "Lowdin_charge_e": -1.23, "moment_added_to_the_cell_muB": 0.0, "charge_correction_eV": 0.06, "atoms": ["C 0.00 0.00 0.00", "Al -1.56 0.90 0.57", "Al 1.56 0.90 0.57", "Al 0.00 -1.80 0.57", "Al 0.00 0.00 -1.91", "Al 0.00 0.00 2.98", "N -1.59 0.92 2.49", "N 1.59 0.92 2.49", "N 0.00 -1.83 2.49", "N -1.57 0.90 -2.55", "N 0.00 -1.81 -2.55", "N 1.57 0.90 -2.55", "N 3.15 0.01 -0.02", "N 1.58 2.72 -0.02", "N 1.57 -2.73 -0.02", "N -3.15 0.01 -0.02", "N -1.58 2.72 -0.02", "N -1.57 -2.73 -0.02"]}}, "run_times": ["r²SCAN relaxation of the host alone in the dipole's cell, with a search for lower electronic states, in our DFT code (672 atoms): 553 s on 16 vCPUs (AMD EPYC).", "a search of a defect's sites and shapes, with the learned potential PET-MAD, 2 runs (672 atoms): 324 to 502 s each on 16 vCPUs (AMD EPYC).", "r²SCAN relaxation of the defect in the dipole's cell, with a search for lower electronic states, in our DFT code, 24 runs (672 atoms): 23 to 175 s each on one H100.", "relaxations with a learned potential, and not DFT, 9 runs (672 atoms): 6 to 32 s each on one shared H100.", "r²SCAN relaxation of the host after the guest has left, in the dipole's cell, with a search for lower electronic states, in our DFT code, 8 runs (672 atoms): 24 to 48 s each on one H100.", "HSE06 single point of the defect in the dipole's cell, with a search for lower electronic states, in our DFT code, 4 runs (672 atoms): 38 to 41 s each on one H100.", "HSE06 single point of the host alone in the dipole's cell, with a search for lower electronic states, in our DFT code (672 atoms): 37 s on one H200.", "r²SCAN relaxation of carriers that the clean core traps, in the dipole's cell, with a search for lower electronic states, in our DFT code, 11 runs (672 atoms): 645 to 8,561 s each on 16 vCPUs (AMD EPYC, Intel Xeon).", "r²SCAN relaxation of the host after the guest has left, in the dipole's cell, with a search for lower electronic states, in our DFT code, 3 runs (672 atoms): 529 to 1,340 s each on 16 vCPUs (AMD EPYC, Intel Xeon).", "HSE06 single point of carriers that the clean core traps, in the dipole's cell, with a search for lower electronic states, in our DFT code, 4 runs (672 atoms): 1,423 to 1,816 s each on 32 vCPUs (AMD EPYC 9755, Intel Xeon).", "dielectric-dependent r²SCAN hybrid single point of the defect in the dipole's cell, with a search for lower electronic states, in our DFT code (672 atoms): 51 s on one H100.", "dielectric-dependent r²SCAN hybrid single point of the host alone in the dipole's cell, with a search for lower electronic states, in our DFT code (672 atoms): 53 s on one H200.", "r²SCAN relaxation of the host alone in the perfect supercell, with a search for lower electronic states, in our DFT code (672 atoms): 371 s on 16 vCPUs (AMD EPYC).", "r²SCAN relaxation of the defect in the perfect supercell, with a search for lower electronic states, in our DFT code, 6 runs (672 atoms): 23 to 490 s each on one H100.", "HSE06 single point of the defect in the perfect supercell, with a search for lower electronic states, in our DFT code, 3 runs (672 atoms): 40 to 107 s each on one H100.", "HSE06 single point of the host alone in the perfect supercell, with a search for lower electronic states, in our DFT code (672 atoms): 45 s on one H200.", "dielectric-dependent r²SCAN hybrid single point of the defect in the perfect supercell, with a search for lower electronic states, in our DFT code (672 atoms): 52 s on one H100.", "dielectric-dependent r²SCAN hybrid single point of the host alone in the perfect supercell, with a search for lower electronic states, in our DFT code (672 atoms): 54 s on one H200."]}